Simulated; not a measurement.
{"formula": "Cs2Se3", "space_group": "Cmc2_1", "property": "refractive index and optical absorption", "method": {"name": "r²SCAN+rVV10 by independent particles, moved to HSE06's gap, without excitons, local fields, phonons or spin–orbit coupling", "program": "dft", "known_error": "In our tests on 54 crystals with direct gaps over 1.2 eV, it missed the refractive index measured below the gap by 3% on average, while Abbe numbers were about a quarter too high, and absorption near the edge was often only half the measured."}, "notes": ["Local fields, which are strong in a molecule or a molecular ion, would lower the index most along its bonds, and can halve the birefringence.", "The onsets share the error of HSE06's gap. In our tests on 150 semiconductors to which it gave 1 to 4 eV, HSE06 missed the measured gap by 0.3 eV on average, and was up to about 1 eV too narrow in ionic ones.", "Coordinates of k are in the reciprocal axes of the conventional cell."], "caution": "The crystal's structure or ground state is in some doubt; see the notes after the results.", "structure": {"cell": {"a": 7.907, "b": 11.497, "c": 8.147}, "sites": [["Cs", "4a", 0, 0.076, 0], ["Cs", "4a", 0, 0.4052, 0.2213], ["Se", "4a", 0, 0.2877, 0.6777], ["Se", "8b", 0.2375, 0.3328, 0.8463]], "relaxed_in": "r²SCAN+rVV10", "starting_structure": "a measured one from the Crystallography Open Database"}, "values": {"refractive_index_at_long_wavelengths": 2.22, "electronic_permittivity": 4.91, "refractive_index_at_589_nm": 2.52, "refractive_index_at_589_nm_by_polarisation": {"along a": 3.04, "along b": 2.1, "along c": 2.34}, "birefringence_at_long_wavelengths": 0.498, "birefringence_at_589_nm": 0.937, "abbe_number": null, "onset_of_direct_absorption_at_1_per_μm_eV": 1.77, "onset_above_band_gap_eV": 0.12, "onset_of_direct_absorption_at_10_per_μm_eV": 2.48, "direct_absorption_at_589_nm_per_μm": 5.8, "efficiency_of_an_ideal_solar_cell_0.5_μm_thick_by_direct_absorption_percent": 25.0}, "ground_state": {"method": "r²SCAN+rVV10", "program": "dft", "energy_above_hull_meV_per_atom": 0, "magnetic_order": "none"}, "notes_on_the_results": {"notes": ["Every transition is moved up by 0.62 eV, which makes the least direct gap 1.72 eV, as in HSE06. The band gap in HSE06 is 1.65 eV, and without phonons nothing is absorbed between the two.", "The transition across r²SCAN+rVV10's least direct gap, at the zone-boundary point k = (0, 1, 0), is weak: its Kane energy 2|p|²/m is 0.19 eV, as a mean over polarisations (0.00 along a, 0.00 along b and 0.56 along c). The first transition at that point whose mean Kane energy is 1 eV or more lies 2.38 eV higher.", "Some polarisation reaches 1 per μm at 1.73 eV, and at 1.99 eV all of them do, a spread of 0.26 eV. By axis, it is first reached at 1.88 eV along a, 1.99 eV along b and 1.73 eV along c.", "Up to 9 eV, the mean ε₂, smoothed, has peaks of 3.3 at 3.8 eV, 6.2 at 6.0 eV and 5.3 at 6.8 eV.", "Light of 589 nm lies above the direct gap, so the index there is the real part of a complex one, which we haven't tested and which can change fast with the wavelength. The mean index doesn't rise from 656 nm to 486, where it is 2.52 and 2.42, so it has no Abbe number.", "Sunlight (AM1.5G) offers 24.1 mA/cm² above the band gap of 1.65 eV, of which a film 500 nm thick on a mirror, with no reflection at its front, absorbs 20.2 by direct transitions. With only the radiative loss of a perfect absorber with that gap, a film's efficiency would be 25.0%.", "The remaining notes are on the crystal's structure and ground state.", "At its size, the gap in r²SCAN+rVV10 is typically 20 to 40% too narrow, by our tests, and can be under half the real one."]}, "run_times": {"this_property": ["HSE06 single point with band energies (10 atoms, 48 k-points, bands at 4 k-points): 50 s on 16 vCPUs (AMD EPYC).", "r²SCAN+rVV10 single point with independent-particle optics, 2 runs (10 atoms, 48 k-points): 42 s (1 k-point for the optics, 18 empty bands) and 5.0 min (63 empty bands) on 4 vCPUs (AMD EPYC).", "Together these used 36 vCPU-minutes."]}}